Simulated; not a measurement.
{"formula": "YAg4Au", "space_group": "F-43m", "property": "plasma frequency and Fermi velocity", "method": {"name": "r²SCAN", "program": "The DFT code and BoltzTraP2 26.3.1", "known_error": "In our tests on 28 metals, its plasma frequencies missed the measured ones by 13% in the median and were mostly too high, most of all in the magnets Fe and FeSn, at 1.7 and 2.6 times the measured."}, "notes": ["BoltzTraP2 interpolated the bands from 2600 irreducible k-points. The sums over the Fermi surface are at 300 K, without spin–orbit coupling. The plasma frequency is Drude's, unscreened. All electrons are taken to have one mean free path λ, which isn't calculated. Correlations that make electrons heavier are left out."], "structure": {"cell": {"a": 7.724}, "sites": [["Y", "4a", 0, 0, 0], ["Ag", "16e", 0.6246, 0.6246, 0.6246], ["Au", "4c", 0.25, 0.25, 0.25]], "relaxed_in": "r²SCAN", "starting_structure": "a calculated one from the Alexandria database"}, "values": {"plasma_frequency_eV": 3.86, "rms_fermi_velocity_1e5_m_per_s": 4.43, "resistivity_times_mean_free_path_1e-16_ohm_m2": 17.1}, "ground_state": {"method": "r²SCAN", "program": "dft", "energy_above_hull_meV_per_atom": 88, "magnetic_order": "none"}, "notes_on_the_results": {"notes": ["On their own k-mesh, these sums have 0.56 states per eV and atom at the Fermi level."]}, "run_times": {"this_property": ["r²SCAN single point with band energies, 8 runs (6 atoms, 7×7×7 k-mesh): from 13 s (bands at 35 k-points) to 65 s (bands at 320 k-points) on 4 vCPUs (Intel Xeon), summing to 5.7 min.", "r²SCAN single point with band energies, 4 runs (6 atoms, 7×7×7 k-mesh): from 13 s (bands at 413 k-points) to 38 s (bands at 1,300 k-points) on 16 vCPUs (Intel Xeon), summing to 1.7 min.", "BoltzTraP2, band interpolation and Boltzmann transport, 6 runs (6 atoms, 4 bands): from 9 s (72 irreducible k-points) to 1.7 min (2,600 irreducible k-points) on 4 vCPUs (AMD EPYC), summing to 2.6 min.", "Together these used 61 vCPU-minutes."]}}